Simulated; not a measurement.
{"formula": "ZnIn2SnP4", "space_group": "I-42m", "property": "point defect", "of": {"defect": "Zn vacancy"}, "method": {"name": "HSE06 supercell at one k-point, with the atoms held where r²SCAN left them after a search in PBEsol, and corrected for its size", "program": "VASP 6.6.1, with our DFT code for the band gap and the permittivities, our DFT code for the step to the valence-band top, and pydefect 0.10.1 for the correction", "known_error": "This sort of defect wasn't checked systematically, but donors' levels deeper than 0.1 eV were 0.3 eV from measured ones on average, and anion vacancies' 0.5 eV. Any check of this hybrid's levels against measurement, here or in the notes, used r²SCAN's step from the supercell's highest filled level to the valence-band top. None was repeated with the hybrid's own step, which is used here. That step is calculated in our DFT code, and is taken to be the same in VASP."}, "notes": ["At a charge of 0 or above, the vacancy's holes can bond the anions around it in many ways. So further starting structures brought those anions together, or moved one towards the empty site. The most promising new structures, if any, were also relaxed in r²SCAN, and count where it finds them clearly lower. A still lower one isn't ruled out."], "caution": "Some of these results are doubtful; see the notes after them.", "structure": {"cell": {"a": 5.775, "c": 11.587}, "sites": [["Zn", "2a", 0, 0, 0], ["In", "4d", 0, 0.5, 0.25], ["Sn", "2b", 0, 0, 0.5], ["P", "8i", 0.2401, 0.2401, 0.1189]], "relaxed_in": "r²SCAN", "starting_structure": "a calculated one, made by putting other elements into a structure from the Materials Project or the Crystallography Open Database and relaxing it with the learned potential PET-OMat"}, "values": {"host_band_gap_eV": 1.46, "stable_charges": [2, -2], "further_charges_may_be_stable": true, "transition_levels": [{"charges": "+2/-2", "above_valence_band_eV": 0.54, "below_conduction_band_eV": 0.92}]}, "ground_state": {"method": "r²SCAN", "program": "our DFT code", "energy_above_hull_meV_per_atom": 8, "magnetic_order": "none"}, "notes_on_the_results": {"notes": ["Charges from +4 to −2 were calculated, in a supercell of 48 atoms whose images lie 10.8 Å apart. There, at one mean-value k-point, away from Γ, VASP relaxed 40 defect structures with PBEsol, and then, with r²SCAN, the best at each charge that the defect held. A relaxation stops, often at its first step in the second functional, once it is predicted to gain under 4 meV more in the first or 8 meV in the second, and that gain is counted. One that runs out of steps may have up to 50 meV left. The size correction (after Kumagai and Oba) uses a static permittivity of 12.8.", "VASP then ran HSE06 on six of the defect's structures and on the perfect cell, with the atoms held. Those are the states that were stable in r²SCAN or might become so, and the hybrid hasn't tested any other charge. The valence-band top is the perfect cell's highest level, moved by HSE06's own step from its k-point to the true top, and the gap of 1.5 eV is HSE06's by our DFT code. These values leave out spin–orbit coupling, which narrows the ground state's gap by 0.03 eV. The step from the perfect cell's highest filled level to the valence-band top is 0.49 eV, by two HSE06 runs in our DFT code on r²SCAN's structures: the perfect supercell at its one k-point, and the crystal's own cell on a k-mesh. Having only one k-point shifts that level, usually downwards through the exact exchange, and counting the step from it cancels that error.", "A hybrid can put a charge's structures and spins in another order than r²SCAN does, and tends to favour bonds between anions. So any other one that r²SCAN had relaxed was to be repeated too, if by r²SCAN's differences of energy it would come within 0.2 eV of being stable in HSE06, within 0.5 eV at a charge that HSE06 hadn't yet run, or within 0.8 eV where it has more such bonds than r²SCAN's choice. None came so near.", "As the Fermi level rises through the gap, the defect's charge goes from +2 to −2. (+2/−2) lies 0.54 eV above the valence-band top and 0.92 eV below the conduction-band bottom.", "At a charge of −2, its 4 nearest P (at first 2.40 Å away) move about 0.15 Å inwards. At a charge of +2, one P atom nearby moves 2.4 Å, into the empty site, and then has 3 P at 2.25 to 2.29 Å.", "At a charge of +2 it has in effect become P on Zn's site beside a vacancy of P. No barrier to that change was calculated, so a plain vacancy may persist, with other levels. Only the nearest neighbours are listed, so longer bonds may be left out.", "The study in r²SCAN has these doubts, which the hybrid hasn't tested. With the Fermi level at the valence-band top, In on Zn's site and a distant vacancy of In together cost 0.8 eV less, so there this vacancy may turn into such a pair.", "Separate calculations, on this crystal or similar ones, suggest that, at a charge of +4, +3 or +2, the vacancy may have a lower structure than this search found. So the values that this is estimated to change most aren't given, and others may be off by some tenths of an eV. The other values and notes are for the structures that were found, which may persist behind a barrier that wasn't calculated.", "The remaining notes are on the crystal's structure and ground state.", "At its size, the gap in r²SCAN is typically 20 to 40% too narrow, by our tests, and can be under half the real one."]}, "run_times": {"this_property": ["Our DFT code, r²SCAN single point (8 atoms, 75 k-points): 7 s on 4 vCPUs (AMD EPYC).", "Our DFT code, HSE06 single point with band energies (8 atoms, 75 k-points, bands at 3 k-points): 55 s on 16 vCPUs (AMD EPYC).", "Our DFT code, r²SCAN single point with band energies (8 atoms, 5×5×5 k-mesh, bands at 4 k-points): 8 s on 4 vCPUs (AMD EPYC).", "Our DFT code, r²SCAN DFPT Γ-point phonons, permittivity and Born charges with their ground state (8 atoms, 147 k-points, 8×8×8 k-mesh for the density and further k-points of its own for the field's response): 92 s on 16 vCPUs (AMD EPYC).", "pydefect, finite-size charge corrections, 44 runs: 2 to 3 s each on 4 vCPUs (AMD EPYC), summing to 1.9 min.", "Our DFT code, HSE06 single point of the perfect supercell for the step to the valence-band top (48 atoms, 1 k-point): 40 s on 16 vCPUs (Intel Xeon).", "Our DFT code, HSE06 single point with band edges for the step to the valence-band top (8 atoms, 125 k-points): 26 s on 16 vCPUs (Intel Xeon).", "Its runs, timed or not, include those on the perfect crystal, and the semilocal search for the defect's structures."]}}